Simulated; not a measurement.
{"formula": "C2H13B11KNO", "space_group": "C2/m", "property": "band gap under pressure", "method": {"name": "r²SCAN+rVV10, from cells of slightly less and more volume with the shape and atoms relaxed, at 0 K", "program": "dft", "known_error": "In our tests of r²SCAN on nine mostly stiff crystals without moments, the gap's dE/d ln V was on average 1.0 eV from the measured one and its dE/dP 7 meV per GPa, though a soft crystal's error per GPa can be many times that."}, "notes": ["The remaining notes are on the crystal's structure and ground state.", "The gap in r²SCAN+rVV10 is typically 20 to 30% too narrow, by our tests."], "structure": {"cell": {"a": 10.753, "b": 8.984, "c": 11.655, "beta": 102.14}, "sites": [["K", "4i", 0.2378, 0, 0.1537], ["B", "4i", 0.0609, 0, 0.7235], ["B", "4i", 0.1418, 0, 0.8728], ["B", "4i", 0.3801, 0, 0.8014], ["B", "8j", 0.1467, 0.16, 0.7853], ["B", "8j", 0.1547, 0.0995, 0.6425], ["B", "8j", 0.2062, 0.34, 0.2586], ["B", "8j", 0.2128, 0.4007, 0.1162], ["C", "4i", 0.2934, 0, 0.661], ["C", "4i", 0.3087, 0, 0.4562], ["O", "4i", 0.3674, 0, 0.3756], ["N", "4i", 0.3639, 0, 0.5699], ["H", "4i", 0.0519, 0, 0.3051], ["H", "4i", 0.0822, 0, 0.9486], ["H", "4i", 0.2045, 0, 0.4382], ["H", "4i", 0.4621, 0, 0.5935], ["H", "4i", 0.4924, 0, 0.8155], ["H", "8j", 0.0932, 0.2723, 0.7991], ["H", "8j", 0.1198, 0.1653, 0.5533], ["H", "8j", 0.1491, 0.2365, 0.2847], ["H", "8j", 0.1629, 0.3303, 0.032]], "relaxed_in": "r²SCAN+rVV10", "starting_structure": "a measured one from the Crystallography Open Database"}, "values": {"gap_slope_with_pressure_meV_per_GPa": -77.2, "gap_slope_with_log_volume_eV": 1.13, "least_direct_gap_slope_with_log_volume_eV": 1.12, "hydrostatic_bulk_modulus_GPa": 14.6}, "ground_state": {"method": "r²SCAN+rVV10", "program": "dft", "energy_above_hull_meV_per_atom": 202, "band_gap_eV": 5.07, "magnetic_order": "none"}, "notes_on_the_results": {"notes": ["With 2% less and more volume (steps of 0.02 in ln V), and the shape and atoms relaxed, the pressure changes by +0.32 and −0.27 GPa, which is a bulk modulus of 14.6 GPa. Each 1% of volume changes a by 0.24%, b by 0.49% and c by 0.19%, and the angles too.", "The r²SCAN+rVV10 gap changes by −23 meV when squeezed and by +22 meV when stretched, so dE/d ln V is 1.13 eV and dE/dP is −77.2 meV per GPa.", "The gap stays direct, so the least direct gap has nearly the same slope."]}, "run_times": {"this_property": ["r²SCAN+rVV10 relaxation in a fixed cell, 9 runs (58 atoms, 96 k-points): from 14 s (1 step) to 51 s (7 steps) on 16 vCPUs (AMD EPYC), summing to 5.3 min.", "r²SCAN+rVV10 single point with band energies, 3 runs (58 atoms, 18 k-points): from 9 s (bands at 15 k-points) to 18 s (bands at 47 k-points) on 16 vCPUs (AMD EPYC), summing to 39 s.", "Together these used 95 vCPU-minutes."]}}